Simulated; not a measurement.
{"formula": "La2CuSbS5", "space_group": "Ima2", "property": "quasiparticle band gap", "method": {"name": "G₀W₀ from r²SCAN with the DFT code's correction for the incomplete basis and the self-energy's off-diagonal terms, without phonons or spin–orbit coupling, but for the values that name the coupling", "program": "The DFT code, with the basis correction and the off-diagonal terms from", "known_error": "In our tests on 40 compounds of Cu, G₀W₀ from r²SCAN with the basis correction and the self-energy's diagonal alone missed 26 measured band gaps by 0.3 eV on average (by 14% in the median) and by 0.8 at worst, and was too wide in 6 and too narrow in 20. It lay from 0.19 eV below to 0.78 eV above the 14 measured optical gaps, which excitons can lower, and differed from them by 7% in the median. Spin–orbit coupling was included in those tests."}, "notes": ["For the gap with spin–orbit coupling, each band edge is moved as the coupling moves it in r²SCAN.", "Coordinates of k are in the reciprocal axes of the conventional cell."], "caution": "Some of these results are doubtful; see the notes after them.", "structure": {"cell": {"a": 13.302, "b": 7.603, "c": 7.71}, "sites": [["La", "4a", 0, 0, 0], ["La", "4b", 0.25, 0.1372, 0.387], ["Cu", "4a", 0, 0, 0.5357], ["Sb", "4b", 0.25, 0.6766, 0.2217], ["S", "4b", 0.25, 0.5111, 0.4994], ["S", "8c", 0.1019, 0.6574, 0.8327], ["S", "8c", 0.1044, 0.1815, 0.6717]], "relaxed_in": "r²SCAN", "starting_structure": "a calculated one from the Materials Project"}, "values": {"band_gap_eV": 2.43, "gap_type": "indirect", "valence_top_at": "Γ", "conduction_bottom_at": "zone-boundary point k = (0, 0.5, 0.5)", "least_direct_gap_eV": 2.51, "least_direct_gap_at": "near k = (0, 0.33, 0)", "numerical_error_eV": 0.25, "quasiparticle_weight_at_valence_top": 0.73, "quasiparticle_weight_at_conduction_bottom": 0.78, "gap_between_the_same_states_in_r²SCAN_eV": 1.78, "gap_between_the_same_states_with_bare_exchange_eV": 9.8, "band_gap_with_spin_orbit_eV": 2.38, "conduction_bottom_with_spin_orbit_at": "near k = (0, 0.38, 0)", "least_direct_gap_with_spin_orbit_eV": 2.44}, "measured": ["Measured: band gap 2.06 eV."], "ground_state": {"method": "r²SCAN", "program": "dft", "energy_above_hull_meV_per_atom": 2, "band_gap_eV": 1.76, "band_gap_with_spin_orbit_eV": 1.72, "magnetic_order": "none"}, "notes_on_the_results": {"notes": ["In r²SCAN the conduction-band bottom is at a point near k = (0, 0.4, 0), where G₀W₀'s band is too near its own bottom to tell which is lower.", "On 16 k-points, with the screening and the empty bands cut off at 100 eV, G₀W₀'s gap is an unconverged 2.29 eV between the two states that form the edges with the basis correction, but before the bands mix. Extrapolating the mesh, from 8 and 16 points, changes that by 0.00 eV. The DFT code's own correction for the incomplete basis, taken from two further runs on that finer mesh, one without it and one with it and with the program's own choice of bands and screening cutoff, changes it by +0.23 eV. The self-energy's off-diagonal terms, which let the bands mix, are from one more run on that mesh, with more bands, and change the gap by −0.09 eV. The numerical error is about ±0.25 eV, mostly from the basis. The basis's share of that error isn't measured for this crystal, but is taken as 40% of the correction, and at least 0.25 eV. That of the mixing is taken as 1% of the gap.", "r²SCAN can mix the empty f levels of La with the d levels, which the off-diagonal terms can undo.", "The weights Z, the gaps between the same states and any remark on the bands' order are for the states before they mix.", "The compact d and f levels of Cu and La converge very slowly with the basis in GW, so where they form a band edge, the gap rests on the DFT code's correction for that basis, and may be off by a few tenths of an eV.", "The quasiparticle equation is linearised, but for the off-diagonal terms' effect, which is the difference between its roots with and without them. The weights Z are from the runs without the basis correction.", "The DFT code gives the quasiparticle levels and their correction for the basis, and our own scripts extrapolate them in k-points and interpolate them onto a denser mesh of k-points."]}, "run_times": {"this_property": ["G₀W₀@r²SCAN quasiparticle energies with their ground state (18 atoms, 2×2×2 k-mesh, 971 bands, 100 eV screening cutoff): 95 s on 4 vCPUs (AMD EPYC).", "G₀W₀@r²SCAN quasiparticle energies with their ground state (18 atoms, 16 k-points, 971 bands, 100 eV screening cutoff): 77 s on 16 vCPUs (AMD EPYC).", "G₀W₀@r²SCAN quasiparticle energies without the basis correction, with their ground state (18 atoms, 16 k-points, 971 bands, 100 eV screening cutoff): 2.0 min on 4 vCPUs (Intel Xeon).", "G₀W₀@r²SCAN quasiparticle energies with the basis correction, with their ground state (18 atoms, 16 k-points, 644 bands, 101 eV screening cutoff): 1.8 min on 4 vCPUs (Intel Xeon).", "G₀W₀@r²SCAN quasiparticle energies with the basis correction and off-diagonal terms, with their ground state (18 atoms, 16 k-points, 759 bands, 101 eV screening cutoff): 10 min on 4 vCPUs (Intel Xeon).", "r²SCAN+SOC single point with band energies (18 atoms, 3×3×3 k-mesh, with a search for the band edges over many further k-points): 34 s on 16 vCPUs (AMD EPYC).", "r²SCAN single point with band energies (18 atoms, 3×3×3 k-mesh, bands at 2 k-points): 17 s on 4 vCPUs (AMD EPYC).", "Together these used 94 vCPU-minutes."]}}